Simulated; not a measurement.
{"formula": "NaAuC2", "space_group": "P4/mmm", "property": "spin–orbit splittings at the band edges", "method": {"name": "r²SCAN with spin–orbit coupling", "program": "dft", "known_error": "In our tests on 11 semiconductors with no atom heavier than tellurium, r²SCAN's split-off energies were typically 5% under the measured ones (in Carrier and Wei, arXiv:cond-mat/0403409), while its gaps are usually too narrow, and its spin splittings have had only one test against measurement (Sakano et al., arXiv:1205.3005)."}, "notes": ["The bands, and so the gap, were made self-consistent with spin–orbit coupling, with no atom moved.", "The crystal has an inversion, which with time reversal keeps every level twofold, so no band's spins are split.", "The remaining notes are on the crystal's structure and ground state.", "In an intermetallic compound, boride, carbide or silicide of a transition metal, the gap in r²SCAN can be too wide as well as too narrow.", "With spin–orbit coupling a gap in r²SCAN is usually too narrow, so it needn't be nearer the real one than the gap without."], "values": {"r²SCAN_gap_without_the_coupling_eV": 1.3, "r²SCAN_gap_with_the_coupling_eV": 1.17, "valence_top_at": "Z", "conduction_bottom_at": "R", "valence_spin_splitting_meV": 0, "valence_spin_splitting_coefficient_α_eV_Å": 0, "conduction_spin_splitting_meV": 0, "conduction_spin_splitting_coefficient_α_eV_Å": 0}, "structure": {"cell": {"a": 3.729, "c": 5.201}, "sites": [["Na", "1a", 0, 0, 0], ["Au", "1d", 0.5, 0.5, 0.5], ["C", "2h", 0.5, 0.5, 0.119]], "relaxed_in": "r²SCAN", "starting_structure": "a calculated one from the Materials Project"}, "ground_state": {"method": "r²SCAN", "program": "dft", "energy_above_hull_meV_per_atom": 367, "magnetic_order": "none"}, "notes_on_the_results": {"notes": ["Without the coupling, neither edge is a threefold level that lies clear of the other bands, so no split-off energy is given."]}, "run_times": {"this_property": ["r²SCAN+SOC single point with band energies (4 atoms, 108 k-points, with a search for the band edges over many further k-points): 8 s on 4 vCPUs (AMD EPYC)."]}}